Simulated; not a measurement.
{"material": "amorphous Al₅₂Ge₄₈ oxide", "family": "silicate glasses and oxynitrides", "design": {"base": "Al", "second": "Ge", "second_percent": 48, "third": null, "third_percent": 0, "fourth": null, "fourth_percent": 0, "nitrogen": 0}, "nominal_atomic_percent": {"Al": 18.98, "Ge": 17.52, "O": 63.5}, "method": "One cell of this glass, which learned potentials quenched from the melt and DFT then relaxed. One cell's values scatter about the glass's. Springs kept the hot anions from pairing. So fast a quench leaves more disorder than a real glass has, and the composition may really crystallise or unmix. VASP then calculated the cells in r²SCAN+rVV10 at one k-point, without spin. A cell counts as relaxed if no force is over 0.15 eV/Å. A learned potential proposes how the ions follow a strain or a field, and directions in which it slides are pinned. That can leave one cell's modulus a fifth too high. The moduli are Voigt's averages, an upper bound. Neighbours are counted within 1.32 times the cation's usual distance to its three nearest anions, and their means are over the cations. The mean bond length averages each kind of bond's median. The formation energy is from the elements' crystals and molecules, whose runs had their own cutoff and k-meshes, with no correction. The electrons' responses are plain r²SCAN's. The spectrum is of independent electrons on a finer mesh, with the empty bands raised by HSE06's shift. Tauc's line is fitted where α is 30,000 to 200,000 per cm, and no gap is given where it ends well below the cells' lowest transitions. The index is at 633 nm, from ε∞ in a finite field, with that spectrum's dispersion.", "check_against_measurements": {"summary": "Against measurements on dense films and bulk glasses of oxides and oxynitrides, this method's mean error, and its root-mean-square error in a change, were: density 1% low and 5% (45 cases); Young's modulus 18% low and 21% (29 cases); index 1% high and 3% (34 cases); dielectric constant κ 3% low and 37% (76 cases); Tauc gap 13% low and 23% (31 cases, and 1 with no value). Over amorphous materials of all sorts, they were 1% high and 2% for 50 bond lengths, and 1% high and 13% for 53 coordination numbers. No formation energy or thermal conductivity was compared.", "properties": {"density": {"bar": "met", "least_change_taken_as_resolved": "12%"}, "Young's modulus": {"bar": "missed, with an error in a change of 21% (23% among films), against a bar of 11% and 64% for predicting no change", "least_change_taken_as_resolved": "26%"}, "refractive index": {"bar": "missed, with an error in a change of 4.1% among films, against a bar of 3.5% and 19% for predicting no change", "least_change_taken_as_resolved": "7%"}, "dielectric constant κ": {"bar": "missed, with an error in a change of 37% (45% among films), against a bar of 15% and 90% for predicting no change", "least_change_taken_as_resolved": "45%"}, "Tauc gap": {"bar": "missed, with an error in a change of 23%, against a bar of 9% and 39% for predicting no change", "least_change_taken_as_resolved": "26%"}, "mean bond length": {"bar": "missed, with an error in a change of 2.7% among films, against a bar of 2% and 22% for predicting no change", "least_change_taken_as_resolved": "4%"}, "mean coordination number": {"bar": "missed, with an error in a change of 13% (15% among films), against a bar of 10% and 69% for predicting no change", "least_change_taken_as_resolved": "17%"}}}, "atoms_in_the_cell": {"Al": 18, "Ge": 17, "O": 61}, "density_g_per_cm3": 3.336, "youngs_modulus_gpa": 74.017, "mean_coordination": 4.257, "mean_bond_length_angstrom": 1.782, "formation_energy_ev_per_atom": -2.37, "bulk_modulus_gpa": 45.334, "shear_modulus_gpa": 30.14, "failures": [], "structure_from_the_learned_potential": {"cubic_cell_side_angstrom": 11.053, "positions_angstrom": {"Al": [[0.278, 3.713, 8.617], [8.529, 5.715, 9.406], [6.982, 2.038, 0.762], [1.969, 0.975, 2.522], [5.693, 3.177, 3.373], [8.596, 3.589, 3.996], [7.714, 2.711, 9.251], [1.808, 1.571, 10.831], [4.898, 1.571, 9.233], [10.236, 4.882, 5.566], [0.126, 4.835, 2.912], [3.019, 5.212, 9.771], [8.908, 7.374, 5.091], [1.454, 8.909, 6.465], [9.661, 0.885, 3.73], [6.964, 5.517, 5.327], [10.845, 10.781, 1.527], [9.467, 2.007, 6.787]], "Ge": [[5.646, 4.757, 8.097], [7.747, 10.188, 1.837], [3.113, 3.199, 7.323], [4.033, 0.666, 4.266], [10.763, 10.456, 9.588], [10.097, 3.434, 0.074], [4.731, 9.085, 8.803], [10.627, 6.686, 7.446], [9.711, 10.054, 6.365], [10.868, 7.889, 2.669], [2.387, 3.691, 4.318], [3.289, 3.803, 1.653], [6.211, 7.995, 3.258], [2.618, 0.357, 8.338], [1.696, 7.963, 9.452], [4.205, 8.846, 5.619], [6.819, 7.806, 0.164]], "O": [[1.709, 6.327, 9.967], [5.743, 5.325, 6.511], [3.26, 10.896, 2.975], [7.265, 4.451, 8.819], [0.464, 9.19, 1.857], [7.193, 6.974, 4.318], [8.576, 8.803, 6.104], [2.63, 8.186, 5.5], [0.395, 8.901, 10.071], [5.877, 7.407, 1.623], [2.723, 1.537, 7.033], [9.278, 10.649, 2.535], [3.599, 4.628, 0.223], [4.085, 4.029, 3.259], [9.867, 4.502, 9.693], [6.026, 8.703, 9.898], [0.224, 0.884, 3.016], [8.538, 5.787, 6.028], [2.527, 1.915, 4.127], [6.017, 3.075, 1.693], [8.102, 1.911, 7.84], [9.629, 5.015, 3.805], [4.534, 10.923, 8.672], [10.969, 4.96, 7.331], [10.884, 2.332, 7.723], [1.349, 0.361, 0.925], [9.425, 0.597, 5.557], [7.561, 6.371, 10.651], [4.808, 3.06, 8.045], [0.19, 9.701, 5.663], [6.802, 9.627, 3.205], [3.317, 8.561, 9.712], [8.591, 2.112, 3.154], [3.211, 1.624, 9.692], [8.089, 8.86, 0.743], [4.982, 8.463, 7.197], [2.175, 4.029, 8.585], [2.306, 9.887, 7.631], [0.763, 4.347, 4.675], [9.863, 10.444, 8.096], [8.511, 2.635, 10.898], [6.892, 0.367, 1.049], [10.295, 3.98, 1.627], [1.798, 4.138, 2.582], [9.971, 11.029, 10.998], [5.368, 1.73, 4.269], [0.574, 2.877, 10.393], [2.82, 2.163, 1.271], [9.43, 8.012, 3.526], [1.167, 0.456, 9.392], [6.915, 4.145, 4.216], [9.369, 3.274, 5.581], [10.64, 6.878, 5.697], [4.791, 7.993, 4.225], [0.614, 6.438, 2.412], [9.378, 6.98, 8.57], [6.278, 2.067, 10.091], [3.231, 4.069, 5.85], [4.337, 10.608, 5.584], [4.491, 5.673, 8.956], [1.019, 7.695, 7.76]]}}, "structure_relaxed_by_dft": {"cubic_cell_side_angstrom": 11.031, "positions_angstrom": {"Al": [[0.276, 3.701, 8.595], [8.501, 5.69, 9.391], [6.953, 2.024, 0.747], [1.988, 0.983, 2.505], [5.695, 3.156, 3.379], [8.589, 3.588, 3.97], [7.693, 2.709, 9.226], [1.816, 1.577, 10.801], [4.887, 1.559, 9.193], [10.223, 4.876, 5.552], [0.133, 4.835, 2.906], [2.997, 5.212, 9.753], [8.881, 7.353, 5.077], [1.44, 8.868, 6.447], [9.66, 0.902, 3.723], [6.951, 5.5, 5.317], [10.838, 10.781, 1.524], [9.46, 2.008, 6.762]], "Ge": [[5.618, 4.759, 8.076], [7.755, 10.163, 1.843], [3.09, 3.188, 7.309], [4.022, 0.664, 4.275], [10.73, 10.447, 9.575], [10.076, 3.413, 0.077], [4.728, 9.045, 8.788], [10.578, 6.671, 7.433], [9.683, 10.032, 6.346], [10.84, 7.899, 2.679], [2.395, 3.705, 4.306], [3.312, 3.813, 1.655], [6.203, 7.988, 3.259], [2.613, 0.343, 8.314], [1.675, 7.949, 9.441], [4.179, 8.799, 5.613], [6.827, 7.782, 0.17]], "O": [[1.667, 6.304, 9.951], [5.72, 5.32, 6.486], [3.286, 10.884, 2.948], [7.242, 4.443, 8.797], [0.486, 9.197, 1.884], [7.179, 6.955, 4.315], [8.542, 8.784, 6.086], [2.612, 8.106, 5.504], [0.376, 8.892, 10.074], [5.865, 7.409, 1.623], [2.723, 1.52, 6.998], [9.284, 10.632, 2.545], [3.614, 4.638, 0.218], [4.1, 4.024, 3.271], [9.842, 4.481, 9.669], [6.04, 8.668, 9.872], [0.242, 0.915, 3.004], [8.522, 5.767, 6.024], [2.53, 1.919, 4.121], [5.982, 3.052, 1.691], [8.102, 1.915, 7.819], [9.603, 5.025, 3.79], [4.521, 10.885, 8.66], [10.94, 4.947, 7.314], [10.886, 2.322, 7.681], [1.367, 0.358, 0.915], [9.416, 0.604, 5.538], [7.549, 6.325, 10.658], [4.795, 3.053, 8.022], [0.184, 9.671, 5.635], [6.803, 9.62, 3.219], [3.313, 8.515, 9.697], [8.572, 2.11, 3.128], [3.209, 1.636, 9.665], [8.113, 8.825, 0.757], [4.988, 8.426, 7.177], [2.158, 4.025, 8.577], [2.284, 9.844, 7.616], [0.751, 4.335, 4.657], [9.831, 10.417, 8.08], [8.477, 2.64, 10.882], [6.891, 0.352, 1.038], [10.295, 3.954, 1.633], [1.821, 4.174, 2.578], [9.946, 0.014, 10.989], [5.366, 1.725, 4.298], [0.573, 2.867, 10.365], [2.807, 2.18, 1.268], [9.383, 8.007, 3.511], [1.163, 0.458, 9.371], [6.911, 4.132, 4.207], [9.356, 3.267, 5.551], [10.612, 6.861, 5.675], [4.764, 7.973, 4.2], [0.601, 6.445, 2.409], [9.33, 6.966, 8.564], [6.26, 2.058, 10.061], [3.211, 4.089, 5.851], [4.286, 10.567, 5.593], [4.458, 5.682, 8.925], [0.987, 7.685, 7.752]]}}, "run_times": ["melt and quench on the learned potential PET-MAD-S 1.6 (with VASP's single points, to correct its pressure), 6 runs (96 to 104 atoms): 2,809 to 8,123 s each on 4 vCPUs (AMD EPYC, Intel Xeon).", "r²SCAN+rVV10 relaxation in VASP, 6 runs (96 to 104 atoms): 412 to 885 s each on 16 vCPUs (AMD EPYC, Intel Xeon).", "r²SCAN response to a field in VASP, 4 runs (96 to 104 atoms): 817 to 3,990 s each on 16 vCPUs (AMD EPYC, Intel Xeon).", "r²SCAN+rVV10 force constants in VASP, 4 runs (96 to 104 atoms): 842 to 1,398 s each on 16 vCPUs (AMD EPYC, Intel Xeon).", "r²SCAN+rVV10 elastic constants in VASP, 6 runs (96 to 104 atoms): 1,386 to 1,906 s each on 16 vCPUs (AMD EPYC, Intel Xeon).", "HSE06 levels in VASP, 4 runs (96 to 104 atoms): 185 to 271 s each on 16 vCPUs (AMD EPYC, Intel Xeon).", "r²SCAN optical spectrum in VASP, 4 runs (96 to 104 atoms): 464 to 1,073 s each on 16 vCPUs (AMD EPYC, Intel Xeon)."]}